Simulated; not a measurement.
{"formula": "CrFe2Ni", "space_group": "I4/mmm", "property": "magnetic moments under pressure", "method": {"name": "r²SCAN, from cells of slightly less and more volume with the shape and atoms relaxed, at 0 K", "program": "dft", "known_error": "In our tests of r²SCAN on three strongly magnetic metals, the net moment's fall with pressure was within 12% of the measured one in two of them, but three times too small in YFe₂, and in 29 crystals whose d ln m/d ln V was 1 or more, another meta-GGA found no magnetic order in half, and typically differed by a factor of two in the rest."}, "notes": ["The remaining notes are on the crystal's structure and ground state.", "r²SCAN puts the magnetic metals Cr, Fe and Co too low in energy beside many of their compounds, so one that has been made can seem unstable, most of all where that element is among its competing phases.", "r²SCAN can give a metal moments that are too large, or that the real one lacks, and can choose the wrong order."], "structure": {"cell": {"a": 3.565, "c": 7.388}, "sites": [["Cr", "2a", 0, 0, 0], ["Fe", "4d", 0, 0.5, 0.25], ["Ni", "2b", 0, 0, 0.5]], "relaxed_in": "r²SCAN", "starting_structure": "a calculated one from the Alexandria database"}, "values": {"log_moment_slope_with_log_volume": 1.0, "hydrostatic_bulk_modulus_GPa": 155}, "ground_state": {"method": "r²SCAN", "program": "dft", "energy_above_hull_meV_per_atom": 90, "magnetic_order": "ferrimagnetic"}, "notes_on_the_results": {"notes": ["With 2% less and more volume (steps of 0.02 in ln V), and the shape and atoms relaxed, in the same magnetic order, the pressure changes by +3.25 and −2.95 GPa, which is a bulk modulus of 155 GPa. Each 1% of volume changes a by 0.29% and c by 0.41%.", "The integral of the spin density's size, which is 2.32 μB per atom, changes by −2.02% when squeezed and by +1.97% when stretched, so d ln m/d ln V is 1.00. The net moment changes by 0.000 and −0.002 μB per formula unit."]}, "run_times": {"this_property": ["r²SCAN relaxation in a fixed cell, 5 runs (4 atoms, 4,500 k-points, spin-polarised, 1 step): 7 to 12 s each on 16 vCPUs (AMD EPYC), summing to 50 s."]}}